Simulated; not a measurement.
{"formula": "CaTe", "space_group": "Fm-3m", "property": "Bader charges", "method": {"name": "r²SCAN+rVV10, with Bader's analysis of the density", "program": "our DFT code", "known_error": "In our tests on over 100 crystals, our DFT code's and VASP's mean charges of an element differed by 0.01 e in the median, and by about 0.3 e at most, in perchlorates, where our DFT code's match a calculation with all the electrons."}, "notes": ["A Bader charge is not an oxidation state: in a salt it's usually smaller, and in an alloy it also counts how the atoms share the space.", "Our own script averages the atoms' charges, and gives any maximum of the density on a bond between two like atoms of a non-metal or metalloid to those atoms.", "The values leave out spin–orbit coupling.", "The remaining notes are on the crystal's structure and ground state.", "The gap in r²SCAN+rVV10 is typically 20 to 30% too narrow, by our tests.", "With spin–orbit coupling a gap in r²SCAN+rVV10 is usually too narrow, so it needn't be nearer the real one than the gap without."], "caution": "The crystal's structure or ground state is in some doubt; see the notes after the results.", "structure": {"cell": {"a": 6.348}, "sites": [["Ca", "4a", 0, 0, 0], ["Te", "4b", 0.5, 0.5, 0.5]], "relaxed_in": "r²SCAN+rVV10", "starting_structure": "a measured one from the Crystallography Open Database"}, "values": {"mean_charges_e": {"Ca": 1.48, "Te": -1.48}, "mean_basin_volumes_Å3": {"Ca": 14.8, "Te": 49.2}}, "ground_state": {"method": "r²SCAN+rVV10", "program": "our DFT code", "energy_above_hull_meV_per_atom": 0, "magnetic_order": "none"}, "notes_on_the_results": {"notes": ["The remaining notes are on the crystal's structure and ground state.", "Learned potentials relaxed some other structures of this formula and put them higher, and DFT didn't calculate them, so one may still be lower."]}, "run_times": {"this_property": ["Our DFT code, r²SCAN+rVV10 single point with Bader charges (2 atoms, 9×9×9 k-mesh): 3 s on 4 vCPUs (AMD EPYC)."]}}